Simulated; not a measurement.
{"material": "amorphous SiO₂/largely crystalline HfO₂ with an oxide layer of 75% Ge and 25% Sr", "family": "dipole layers between amorphous silica and largely crystalline hafnia", "design": {"dopant": "Ge", "codopant": "Sr", "share": 25}, "added_cations_1e14_per_cm2": {"Ge": 5.44, "Sr": 1.81}, "method": "Learned potentials made this structure. NEP89 quenched the two films, and PET-MAD relaxed them, and then, with every mass set to 25 u, melted the middle of the stack at 5000 K, held it at 3200 K for 4.5 ps, cooled it to 1400 K in 9 ps and then to 100 K, and relaxed it. r²SCAN at 500 eV (PAW, Γ point, dipole correction) then relaxed it for up to 12 steps, towards 0.12 eV/Å. Atoms tagged 0 stayed where the potentials put them, and those tagged 2 moved as one body. The undoped stacks' and crystalline oxides' values were calculated beforehand in the DFT code, with the same PAW files. A threshold shift is the vacuum step of a blank, which is the same stack with a layer of HfO₂, less this stack's.", "check_against_measurements": "This method missed its check: for six elements, differences between mean shifts were 0.32 V off, where 0.25 was allowed and predicting no change gives 0.44. That supports a large change's direction, and not its size. The other quantities are unchecked. No measured shift was compared for Ge. Measured with Sr alone, in other stacks: the most negative of five caps of unknown dose (Kirsch et al., Applied Physics Letters, 2008), whose shifts were 0.25 to 0.6 V in size (Sivasubramani et al., VLSI Symposium 2007).", "limits": "There is no silicon channel, gate metal or fixed charge, and the layer was put at the interface by hand. The potentials have no explicit long-range electrostatics. PET-MAD's energies favour large dipoles more than r²SCAN's do, so it probably exaggerates differences between layers. The slab's free faces can set its gap. The melt's height is fixed by an assumed volume for each oxide, which the added thickness mostly repeats.", "note": "This is one small glass. Its step scatters from glass to glass by 0.6 to 1.2 V, depending on the layer, so only the mean of many is a prediction. A state's shares are as the DFT code divides it among the atoms, and another division would give other shares.", "zero_of_the_shifts": "The blank only adds HfO₂ to HfO₂, which should shift nothing, yet its vacuum step lies 0.26 ± 0.05 V from that of the stack with no layer, for an unknown cause. So the zero of these shifts is unsure by about that much, and those from the blank were mostly more negative than the measured ones.", "threshold_shift_of_all_cells_V": {"mean": -0.5, "standard_error": 0.07, "cells": 128, "mean_from_the_stack_with_no_layer": -0.235}, "r2SCAN": {"vacuum_step_hafnia_less_silica_eV": -1.349, "slab_gap_eV": 4.341, "highest_filled_state_shares": {"O": 0.94, "Si": 0.0, "Hf": 0.06, "Ge": 0.0, "Sr": 0.0}, "lowest_empty_state_shares": {"O": 0.4, "Si": 0.0, "Hf": 0.59, "Ge": 0.01, "Sr": 0.0}, "threshold_shift_V": 0.581, "largest_force_left_eV_per_angstrom": 0.115, "dopants": {"Ge": {"effective_coordination_number": 4.24, "oxygen_bond_angstrom": 1.776, "share_of_its_oxygens_on_Si": 0.36, "share_of_its_oxygens_on_Hf": 0.45}, "Sr": {"effective_coordination_number": 5.18, "oxygen_bond_angstrom": 2.568, "share_of_its_oxygens_on_Si": 0.09, "share_of_its_oxygens_on_Hf": 0.73}}, "Si_O_Si_bridges": 43, "oxygens_on_one_Si": 10, "O_O_bonds": 0}, "structure_from_the_learned_potentials": {"cell_angstrom": [10.5, 10.5, 29.0], "elements": "O Si Si O O Si Si O O Si O O O O O O Si Si O O O O O Si O O O O O Si O O Si Si Si O O O O O Si O Si O O Si O Si O O O O O O Si Si Si O Si O Si O O O O O Si Si Si O O O O O Hf O O O O O Hf O Hf O Hf O O O O Hf O O O O O Hf O Hf Hf O Hf O O Hf Hf O O O O Hf O O Hf O O Hf Hf O Hf Hf O Hf Hf O O O Hf O O O O Hf O Hf O O Hf Hf O O O O O O Ge Ge O Ge O Ge Ge Ge O O O Sr O O O O O O O Sr O O", "tags": "1000100101101101111100110000111110100111001011001001100111001011001001112222122121212212112222211222212112121122122112121111112121122112221111111111111111111111111111", "positions_angstrom": [[1.82, 2.038, 10.574], [0.858, 0.258, 6.432], [0.683, 7.931, 6.084], [0.767, 7.976, 7.715], [8.231, 3.054, 12.512], [5.648, 7.048, 6.339], [1.409, 3.101, 6.498], [5.095, 4.318, 14.62], [6.904, 7.275, 5.287], [8.148, 2.116, 13.804], [1.145, 0.776, 12.637], [8.52, 2.298, 7.96], [5.295, 3.371, 11.273], [5.29, 0.752, 11.552], [2.857, 6.079, 7.804], [5.587, 1.298, 16.484], [1.439, 7.516, 10.885], [5.293, 1.964, 10.477], [0.21, 6.775, 10.143], [1.678, 8.973, 10.176], [10.346, 3.455, 6.239], [1.143, 9.414, 5.55], [9.16, 7.982, 16.573], [8.327, 9.242, 10.205], [4.306, 6.373, 5.683], [8.108, 4.556, 6.738], [7.948, 8.412, 7.371], [8.141, 2.042, 5.487], [8.389, 7.75, 10.857], [7.83, 2.715, 9.316], [9.149, 3.016, 10.197], [2.76, 6.791, 10.4], [5.061, 4.966, 11.443], [8.178, 8.204, 5.751], [6.542, 0.008, 12.314], [1.36, 10.481, 7.955], [1.685, 6.778, 5.557], [4.077, 2.012, 9.362], [6.87, 9.331, 9.387], [1.236, 7.591, 12.468], [8.206, 0.493, 6.04], [6.148, 6.028, 7.487], [9.392, 3.708, 11.63], [6.993, 0.261, 7.135], [10.085, 9.258, 13.746], [1.557, 2.256, 12.146], [1.627, 2.932, 8.084], [8.802, 3.104, 6.564], [9.755, 9.495, 9.41], [5.395, 8.51, 7.068], [6.852, 3.969, 8.99], [7.916, 10.22, 11.456], [4.891, 5.674, 9.968], [9.749, 0.4, 6.555], [2.838, 5.842, 6.21], [2.603, 2.759, 9.379], [9.142, 6.429, 10.341], [9.123, 5.281, 11.474], [6.639, 9.308, 7.804], [1.596, 1.596, 5.864], [0.422, 7.853, 13.848], [2.412, 4.269, 5.925], [6.302, 5.594, 12.321], [6.748, 1.659, 9.814], [9.667, 7.594, 5.561], [8.064, 9.692, 5.046], [3.352, 5.742, 9.361], [0.899, 9.18, 8.806], [7.376, 5.182, 8.056], [8.49, 5.969, 8.932], [9.834, 6.676, 14.086], [2.8, 4.298, 9.775], [4.513, 6.528, 22.143], [4.183, 8.278, 23.954], [3.034, 10.028, 23.528], [6.992, 4.778, 23.908], [8.377, 4.75, 20.128], [9.436, 8.281, 23.951], [7.034, 10.032, 21.948], [3.887, 9.565, 15.13], [0.371, 1.279, 22.422], [0.466, 8.328, 20.254], [5.627, 4.778, 22.429], [1.179, 1.231, 20.14], [3.037, 3.028, 23.526], [1.74, 4.784, 23.904], [7.745, 3.137, 14.973], [7.04, 6.522, 21.946], [1.436, 7.958, 15.086], [7.328, 10.259, 19.948], [4.51, 3.028, 22.135], [4.509, 10.031, 22.143], [9.762, 6.532, 22.138], [1.738, 1.279, 23.894], [9.435, 4.784, 23.954], [1.825, 9.88, 19.71], [5.693, 1.159, 20.174], [8.29, 6.529, 23.531], [5.625, 1.281, 22.433], [9.433, 1.274, 23.95], [8.289, 3.03, 23.536], [6.095, 8.282, 20.328], [1.785, 3.032, 21.942], [1.889, 3.174, 19.637], [7.237, 2.406, 16.698], [7.041, 3.029, 21.95], [3.399, 10.171, 18.327], [9.761, 3.033, 22.146], [0.669, 3.491, 18.154], [7.768, 9.523, 16.872], [9.755, 10.029, 22.133], [6.994, 8.278, 23.9], [7.227, 3.135, 19.822], [1.785, 10.026, 21.941], [1.789, 6.528, 21.941], [4.765, 1.308, 18.252], [9.747, 4.887, 18.595], [4.18, 1.283, 23.954], [4.686, 8.346, 18.634], [3.037, 6.528, 23.529], [0.595, 4.851, 20.326], [2.349, 9.15, 16.323], [6.994, 6.363, 19.858], [9.662, 5.174, 16.501], [3.166, 8.178, 19.996], [9.635, 1.578, 14.233], [0.376, 4.783, 22.427], [0.879, 9.262, 17.973], [1.742, 8.281, 23.898], [8.734, 9.336, 18.773], [3.026, 4.978, 19.363], [8.288, 10.028, 23.53], [6.991, 1.283, 23.909], [1.945, 6.489, 19.86], [5.936, 3.06, 18.235], [4.182, 4.774, 23.949], [0.375, 8.282, 22.423], [5.623, 8.28, 22.43], [8.408, 3.385, 18.047], [8.397, 0.813, 16.617], [5.871, 4.758, 20.362], [8.288, 1.411, 19.995], [8.767, 6.803, 18.898], [1.283, 0.363, 15.538], [5.236, 8.723, 14.476], [6.028, 5.741, 14.056], [2.793, 2.735, 13.08], [8.979, 6.463, 15.601], [5.774, 6.692, 18.28], [0.334, 0.286, 14.095], [10.045, 8.057, 18.498], [3.439, 4.207, 13.846], [5.855, 9.166, 12.898], [3.741, 5.175, 12.402], [2.461, 4.492, 15.216], [4.116, 5.096, 17.141], [0.67, 6.6, 18.301], [7.34, 5.994, 15.171], [6.178, 9.846, 18.22], [7.078, 0.939, 13.548], [3.221, 2.476, 18.356], [3.416, 7.655, 17.264], [4.858, 7.005, 14.406], [0.535, 3.162, 15.809], [6.627, 8.848, 15.498], [0.351, 3.374, 12.267]]}, "structure_after_r2SCAN": {"cell_angstrom": [10.5, 10.5, 29.0], "elements": "O Si Si O O Si Si O O Si O O O O O O Si Si O O O O O Si O O O O O Si O O Si Si Si O O O O O Si O Si O O Si O Si O O O O O O Si Si Si O Si O Si O O O O O Si Si Si O O O O O Hf O O O O O Hf O Hf O Hf O O O O Hf O O O O O Hf O Hf Hf O Hf O O Hf Hf O O O O Hf O O Hf O O Hf Hf O Hf Hf O Hf Hf O O O Hf O O O O Hf O Hf O O Hf Hf O O O O O O Ge Ge O Ge O Ge Ge Ge O O O Sr O O O O O O O Sr O O", "tags": "1000100101101101111100110000111110100111001011001001100111001011001001112222122121212212112222211222212112121122122112121111112121122112221111111111111111111111111111", "positions_angstrom": [[1.745, 2.001, 10.595], [0.858, 0.258, 6.432], [0.683, 7.931, 6.084], [0.767, 7.976, 7.715], [8.142, 3.107, 12.611], [5.648, 7.048, 6.339], [1.409, 3.101, 6.498], [4.897, 4.252, 14.679], [6.904, 7.275, 5.287], [7.948, 2.088, 13.828], [0.92, 0.716, 12.628], [8.52, 2.298, 7.96], [5.227, 3.272, 11.289], [5.188, 0.641, 11.45], [2.857, 6.079, 7.804], [5.149, 1.227, 16.487], [1.384, 7.492, 10.9], [5.216, 1.9, 10.437], [0.192, 6.731, 10.119], [1.637, 8.952, 10.196], [10.346, 3.455, 6.239], [1.143, 9.414, 5.55], [8.882, 7.858, 16.6], [8.307, 9.222, 10.221], [4.306, 6.373, 5.683], [8.108, 4.556, 6.738], [7.948, 8.412, 7.371], [8.141, 2.042, 5.487], [8.387, 7.727, 10.865], [7.776, 2.677, 9.304], [9.042, 2.89, 10.276], [2.728, 6.785, 10.434], [4.94, 4.858, 11.47], [8.178, 8.204, 5.751], [6.413, -0.064, 12.284], [1.36, 10.481, 7.955], [1.685, 6.778, 5.557], [3.994, 2.012, 9.343], [6.859, 9.303, 9.384], [1.077, 7.538, 12.475], [8.206, 0.493, 6.04], [6.148, 6.028, 7.487], [9.297, 3.664, 11.662], [6.993, 0.261, 7.135], [9.875, 9.176, 13.702], [1.429, 2.176, 12.164], [1.627, 2.932, 8.084], [8.802, 3.104, 6.564], [9.733, 9.491, 9.423], [5.395, 8.51, 7.068], [6.852, 3.969, 8.99], [7.826, 10.166, 11.48], [4.81, 5.577, 9.994], [9.749, 0.4, 6.555], [2.838, 5.842, 6.21], [2.528, 2.752, 9.415], [9.125, 6.405, 10.33], [9.067, 5.232, 11.429], [6.639, 9.308, 7.804], [1.596, 1.596, 5.864], [0.201, 7.764, 13.832], [2.412, 4.269, 5.925], [6.16, 5.489, 12.366], [6.658, 1.629, 9.738], [9.667, 7.594, 5.561], [8.064, 9.692, 5.046], [3.281, 5.717, 9.384], [0.899, 9.18, 8.806], [7.376, 5.182, 8.056], [8.483, 5.979, 8.912], [9.604, 6.59, 14.072], [2.667, 4.299, 9.815], [4.134, 6.371, 22.18], [3.804, 8.12, 23.991], [2.655, 9.871, 23.565], [6.612, 4.621, 23.945], [8.017, 4.594, 20.161], [9.057, 8.124, 23.988], [6.655, 9.874, 21.986], [3.569, 9.443, 15.046], [-0.009, 1.121, 22.459], [0.094, 8.173, 20.276], [5.248, 4.62, 22.467], [0.816, 1.069, 20.177], [2.658, 2.87, 23.563], [1.36, 4.626, 23.941], [7.465, 3.039, 15.02], [6.661, 6.365, 21.984], [1.151, 7.846, 15.117], [6.955, 10.115, 19.988], [4.131, 2.871, 22.172], [4.13, 9.873, 22.181], [9.382, 6.374, 22.175], [1.359, 1.121, 23.931], [9.056, 4.626, 23.992], [1.457, 9.72, 19.721], [5.319, 1.008, 20.214], [7.911, 6.371, 23.568], [5.246, 1.123, 22.47], [9.054, 1.117, 23.987], [7.909, 2.872, 23.573], [5.726, 8.136, 20.362], [1.406, 2.875, 21.979], [1.495, 3.01, 19.673], [6.847, 2.276, 16.693], [6.661, 2.871, 21.987], [3.04, 10.028, 18.346], [9.382, 2.875, 22.183], [0.271, 3.303, 18.198], [7.438, 9.37, 16.921], [9.375, 9.871, 22.17], [6.615, 8.12, 23.937], [6.857, 2.99, 19.848], [1.406, 9.868, 21.978], [1.41, 6.37, 21.979], [4.387, 1.183, 18.278], [9.372, 4.724, 18.605], [3.8, 1.125, 23.991], [4.342, 8.212, 18.662], [2.658, 6.37, 23.566], [0.213, 4.692, 20.353], [2.082, 9.047, 16.321], [6.638, 6.213, 19.898], [9.403, 5.032, 16.493], [2.792, 8.01, 19.992], [9.408, 1.495, 14.284], [-0.004, 4.625, 22.464], [0.541, 9.103, 17.98], [1.362, 8.123, 23.935], [8.377, 9.177, 18.829], [2.644, 4.816, 19.407], [7.909, 9.87, 23.567], [6.612, 1.125, 23.946], [1.562, 6.324, 19.902], [5.554, 2.92, 18.276], [3.802, 4.617, 23.986], [-0.005, 8.124, 22.46], [5.244, 8.122, 22.467], [8.004, 3.273, 18.047], [7.983, 0.674, 16.635], [5.507, 4.613, 20.393], [7.917, 1.265, 20.019], [8.401, 6.645, 18.901], [1.028, 0.264, 15.538], [4.968, 8.655, 14.426], [5.815, 5.673, 14.081], [2.663, 2.589, 13.131], [8.766, 6.35, 15.598], [5.423, 6.548, 18.327], [0.102, 0.207, 14.077], [9.698, 7.902, 18.504], [3.266, 4.088, 13.876], [5.709, 9.121, 12.904], [3.596, 5.019, 12.406], [2.256, 4.377, 15.224], [3.825, 4.919, 17.228], [0.321, 6.442, 18.328], [7.102, 5.969, 15.204], [5.822, 9.726, 18.244], [6.882, 0.934, 13.488], [2.825, 2.329, 18.377], [3.143, 7.55, 17.228], [4.624, 6.938, 14.306], [0.358, 3.018, 15.856], [6.286, 8.77, 15.538], [0.258, 3.328, 12.292]]}, "run_times": ["melt and quench of 2 cells with the learned potential PET-MAD, 64 runs (166 atoms): 2,012 to 7,295 s each on 4 vCPUs (AMD EPYC, Intel Xeon).", "r²SCAN relaxation, 128 runs (166 atoms): 103 to 1,021 s each on 16 vCPUs (AMD EPYC, Intel Xeon).", "HSE06 single point, 4 runs (166 atoms): 735 to 802 s each on 16 vCPUs (AMD EPYC, Intel Xeon)."]}